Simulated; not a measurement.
{"formula": "Na2SrAl4Si4O16", "space_group": "Iba2", "property": "orbital make-up of the electronic states", "method": {"name": "r²SCAN, with Löwdin's projections of the states", "program": "our DFT code", "known_error": "In our tests on 61 crystals, our DFT code and VASP agreed within 0.05 eV on a centre and 1 point on a share nine times in ten, but another choice of orbitals often changes a share by 10 to 60% of itself, and typically moves a centre by 0.1 eV, or by 0.3 for an early metal's d and 0.7 for a metal's p."}, "notes": ["Our DFT code projects the states on free atoms' orbitals, made orthogonal by Löwdin's method, and our own script averages over energy, so counts and shares are approximate.", "A shell's centre is the mean energy of the middle 80% of its filled states, over all its element's atoms, and its marks are the means around their 10% and 90% points. Its count includes its share of the bonds, so a formally empty shell has one too.", "What a shell has below the lowest energy that is counted, as in the 2s bands of N, O and F, is left out, so its count can be short.", "Energies are from the valence-band top, and states are counted down to −12 eV. A shell may have gaps between its marks, so its centre is a mean and needn't be a level. Weight in a distant band can pull a mark far out, and the centre too.", "The shares of the highest filled and the lowest empty state are means over any states that are degenerate with them. Those within 0.3 eV can differ, since a flatter band nearby can outweigh that state.", "The empty d shell of Sr is projected on for the shares, and not for the counts.", "The d shell of Sr is wide enough to take in part of the neighbours' states, so its weight in the filled states can be too high.", "The remaining notes are on the crystal's structure and ground state.", "The gap in r²SCAN is typically 20 to 30% too narrow, by our tests."], "caution": "Some of these results are doubtful; see the notes after them.", "values": {"filled_shells": {"Al 3p": {"electrons_per_atom": 0.7, "centre_eV": -3.32, "lower_mark_eV": -5.4, "upper_mark_eV": -1.3}, "Si 3p": {"electrons_per_atom": 0.9, "centre_eV": -3.79, "lower_mark_eV": -5.0, "upper_mark_eV": -1.8}, "O 2p": {"electrons_per_atom": 5.2, "centre_eV": -2.18, "lower_mark_eV": -5.2, "upper_mark_eV": -0.3}}, "shares_within_0.3_eV_of_the_valence_band_top_percent": {"O 2p": 98, "Al 3p": 1, "the rest": 1}, "shares_within_0.3_eV_of_the_conduction_band_bottom_percent": {"O 2p": 2, "Al 3p": 2, "Si 3p": 1, "Sr 4d": 1, "the rest": 94}, "shares_of_the_highest_filled_state_percent": {"O 2p": 98, "the rest": 1}, "shares_of_the_lowest_empty_state_percent": {"Al 3p": 1, "O 2p": 1, "the rest": 97}}, "structure": {"cell": {"a": 8.416, "b": 9.863, "c": 16.753}, "sites": [["Na", "8c", 0.0385, 0.177, 0], ["Sr", "4a", 0, 0, 0.2503], ["Al", "8c", 0.0692, 0.3078, 0.3411], ["Al", "8c", 0.2232, 0.4527, 0.0936], ["Si", "8c", 0.0758, 0.2998, 0.6585], ["Si", "8c", 0.237, 0.4475, 0.9062], ["O", "8c", 0.0028, 0.2799, 0.7464], ["O", "8c", 0.0529, 0.354, 0.0939], ["O", "8c", 0.0779, 0.357, 0.9083], ["O", "8c", 0.1143, 0.1427, 0.3735], ["O", "8c", 0.1197, 0.1458, 0.6305], ["O", "8c", 0.2169, 0.0038, 0.4964], ["O", "8c", 0.2249, 0.405, 0.6567], ["O", "8c", 0.2265, 0.4235, 0.3459]], "relaxed_in": "r²SCAN", "starting_structure": "a measured one from the Crystallography Open Database"}, "ground_state": {"method": "r²SCAN", "program": "our DFT code", "energy_above_hull_meV_per_atom": 0, "magnetic_order": "none"}, "notes_on_the_results": {"notes": ["The rest of the states lies in shells that aren't named, such as most elements' outer s, or in no orbital, as between the atoms. At the conduction-band bottom it is so large that the named shells are a poor description. Most metals' empty p shells aren't projected on, so their neighbours' counts and shares take in part of that weight."]}, "run_times": {"this_property": ["Our DFT code, r²SCAN single point with density of states, 2 runs (54 atoms, 4×4×4 k-mesh, 8×8×8 k-mesh for the density of states): 3.6 to 4.1 min each on 16 vCPUs (AMD EPYC).", "Of these, the runs added for the analysis of the shells (methods run: r²SCAN) used 58 vCPU-minutes.", "Of these, the runs added for the analysis of the band edges (methods run: r²SCAN) used 66 vCPU-minutes.", "A calculation may also rest on runs that weren't added for it."]}}